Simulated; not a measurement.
{"film": "amorphous In–Ga–Zn oxide (In:Ga:Zn = 1:3:6)", "defect": "an oxygen vacancy", "method": "Plane-wave PAW DFT in VASP 6.6.1, with the potentials In_d, Ga_d_GW, Zn, O and H, at 450 eV, in a periodic amorphous cell of about 72 metal atoms, made self-consistent at the one k-point (¼, ¼, ¼). Each run begins with a rough one in PBEsol, which in a charged cell gives a BRMIX warning, as it starts from neutral atoms. Every run is a single point at a structure that r²SCAN relaxed in our DFT code, in a cell that a learned potential had quenched. A defect's structure is a minimum from a search about one site. It needn't be the lowest there, nor its charge the stable one. The cell has one defect for about 100 O, and a uniform background cancels any charge. Its O are matched to the perfect film's by the least movement, which also names any vacant site, and a distance from the defect is from the nearest of that site and its H. r²SCAN and LAK are meta-GGAs, and HSE06 is a screened hybrid. A quadrupole coupling, as NMR sees it, is C_Q = eQV_zz/h, where V_zz is the largest principal value in size of the electric field gradient at the nucleus, with the atoms at rest and no spin. η is that tensor's asymmetry, from 0 to 1, and near 1 the sign of C_Q means little. Q is 2.85783 for ²H, −25.58 for ¹⁷O, 772 for ¹¹⁵In, 107 for ⁷¹Ga and 122 for ⁶⁷Zn, in mb (Pyykkö, Mol. Phys. 116, 1328, 2018), the last good to 8%. The cores are frozen, so their polarisation is left out. The atoms described are any H, any hydroxyl's O, the nearest metal to any H on metal and, where electrons are trapped, the nearby metal or pair of metals whose spheres gain most s electrons in r²SCAN. Beside an H, those must also match the metals that hold the electrons in our DFT code. If that leaves no O or no metal, the most changed one is added, which is that within 4 Å whose 1s level the defect moves most, up or down. In, Ga and Zn count as bonded to O within 2.65, 2.35 and 2.5 Å, and to H within 2.45, 2.2 and 2.25, and H to O within 1.3.", "film's_making": "The film is modelled by 8 cubic, periodic and stoichiometric cells of 154 atoms, with no surface and no hydrogen of their own. A learned potential cooled each from a melt, at 10 K/ps from 1,900 to 700 K, at no pressure. r²SCAN relaxed the cells to zero pressure, though a cube keeps a shear stress of about 1 GPa, and aged them: it put a vacancy (neutral, and +2) or a proton at each O, or a hydride beside each metal atom, relaxed, undid that and relaxed again, and kept any form that was over 0.04 eV lower with no O–O or metal–metal bond. A wider search can still find lower ones. A sputtered or ALD film isn't made so, and its structure may differ.", "known_errors": "Against PySCF's r²SCAN with all electrons in 11 small molecules, the gradients at In, Ga and Zn were on average 10 to 12% too small with the usual potentials, and 2 to 4% with semicore ones, which free the next s and p shells. With either they were about 4% too small at O, and 3% too large at H. In four cells of amorphous InGaZnO₄, semicore potentials raised In's by 10%, Ga's by 9% and Zn's by 4%. No value here is corrected for that. In five defects' cells with the usual potentials, a cutoff of 600 eV or four k-points moved an element's in r²SCAN by under 1% on average. No larger cell was tried, and no second code has repeated a film.", "lab_check": "Against seven measured couplings of Zn, Ga and O in crystalline oxides and hydroxides, r²SCAN's median miss was 20%, which misses our bar of 15%, LAK's 20% and HSE06's 18%. r²SCAN's were 20 to 26% too small at three Ga, 43% at the one Zn, and up to 17% too large at three O. With semicore potentials, which we tried afterwards, its median miss was 18%. We found none at In or H, or in a film.", "series": "Quadrupole couplings: oxygen vacancies in amorphous In–Ga–Zn oxide (In:Ga:Zn = 1:3:6)", "cell": {"name": "cell 5, site 100", "atoms_with_no_defect": "In7 Ga21 Zn42 O84", "side_Å": 12.36, "film's_density_g/cm³": 5.44}, "charge": "0", "metals_about_the_vacant_site_in_the_perfect_film": "GaZn3", "atoms_within_4_Å_of_the_defect_or_described_below,_by_their_numbers_in_this_cell,_xyz_in_Å": "the vacant site: 0.00 0.00 0.00; Zn 32: -0.05 -1.52 -0.10; Ga 27: 1.41 0.67 -1.58; O 80: 0.84 2.12 -0.54; Zn 57: 1.18 -0.86 1.90; O 78: 1.83 -1.11 -1.08; Zn 34: -2.14 -0.30 -1.47; O 90: -0.95 -1.80 -1.77; O 95: 2.35 0.78 1.54; Ga 16: 1.52 2.38 1.16; O 136: -1.88 1.93 -1.50; Zn 49: -1.18 1.01 2.81; O 139: 0.47 0.64 -3.13; O 130: -2.20 -0.76 2.27; O 124: -0.89 -3.08 0.83; Ga 18: -0.61 3.20 -1.08; O 84: 0.45 -0.07 3.60; O 116: 0.08 2.79 2.37; O 127: -3.69 -0.13 -0.25; Zn 59: -3.23 1.93 -0.08; O 113: -2.59 2.17 1.77; O 149: 3.26 1.02 -1.73; O 140: 1.62 -2.84 2.00; Ga 21: -1.75 -2.54 2.39", "about_this_form": ["In r²SCAN this form's highest filled level lies over the conduction edge or within 0.3 eV of it, so in a larger cell the band may take its electrons."], "nuclei": [{"nucleus": "¹⁷O of atom 78", "is": "the most changed O within 4 Å", "neighbours_(and_how_many_O_each_metal_has)": "Ga at 1.89 Å (4 O), Zn at 2.00 Å (4 O), In at 2.15 Å (5 O), Zn at 2.16 Å (3 O)", "from_the_defect_Å": 2.4, "in_the_perfect_film": "Zn at 1.96 Å (4 O), Zn at 1.97 Å (4 O), Ga at 2.01 Å (5 O), In at 2.13 Å (5 O)", "moved_from_there_Å": 0.26, "in_the_perfect_film_in_r²SCAN": {"C_Q_MHz": 2.19, "η": 0.6}, "C_Q_MHz": {"r²SCAN": -2.6, "LAK": -2.44, "HSE06": -2.61}, "η": {"r²SCAN": 0.65, "LAK": 0.69, "HSE06": 0.72}}, {"nucleus": "⁶⁷Zn of atom 32", "is": "a metal with a share of the trapped electrons", "neighbours": "O at 1.92, 2.01 and 2.16 Å; nearest metal Zn at 2.43 Å", "from_the_defect_Å": 1.52, "in_the_perfect_film": "O at 1.92, 1.94, 1.97 and 2.04 Å; nearest metal Zn at 2.68 Å", "moved_from_there_Å": 0.63, "s_electrons_gained_in_r²SCAN": 0.1, "in_the_perfect_film_in_r²SCAN": {"C_Q_MHz": 21.6, "η": 0.56}, "C_Q_MHz": {"r²SCAN": 30.7, "LAK": 31.3, "HSE06": 31.5}, "η": {"r²SCAN": 0.46, "LAK": 0.49, "HSE06": 0.51}}, {"nucleus": "⁶⁷Zn of atom 57", "is": "a metal with a share of the trapped electrons", "neighbours": "O at 2.02, 2.03 and 2.05 Å; nearest metal Zn at 2.43 Å", "from_the_defect_Å": 2.4, "in_the_perfect_film": "O at 2.00, 2.01, 2.01 and 2.19 Å; nearest metal Zn at 2.68 Å", "moved_from_there_Å": 0.25, "s_electrons_gained_in_r²SCAN": 0.09, "in_the_perfect_film_in_r²SCAN": {"C_Q_MHz": 19.3, "η": 0.51}, "C_Q_MHz": {"r²SCAN": 17.4, "LAK": 17.3, "HSE06": 16.6}, "η": {"r²SCAN": 0.79, "LAK": 0.8, "HSE06": 0.84}}], "other_atoms_within_4_Å": {"columns": "the atom (and its neighbours), its distance from the defect in Å, C_Q in MHz in the perfect film in r²SCAN, the same here in r²SCAN, LAK and HSE06, and η here in r²SCAN", "rows": ["Ga 27 (4 O, was 5 O) 2.22 -10.5 17.3 17.6 17.9 0.38", "O 80 (Ga3, was Ga3Zn) 2.34 2.78 5.86 5.45 6.15 0.21", "Zn 34 (4 O, was 5 O) 2.61 16.5 29.9 30.4 30.4 0.35", "O 90 (InZn3) 2.70 -2.88 -4.51 -4.25 -4.65 0.18", "O 95 (Ga2Zn) 2.92 4.44 4.01 3.74 4.16 0.69", "Ga 16 (4 O) 3.05 14.4 -16.0 -16.1 -16.8 0.83", "O 136 (GaZn3) 3.09 4.15 3.95 3.70 4.14 0.51", "Zn 49 (5 O) 3.21 12.8 13.5 13.9 13.4 0.65", "O 139 (Ga2Zn) 3.23 4.43 4.28 4.06 4.46 0.74", "O 130 (Ga2Zn) 3.25 6.15 6.07 5.76 6.33 0.12", "O 124 (Ga2Zn) 3.31 -3.80 2.98 2.80 3.07 0.79", "Ga 18 (4 O) 3.43 17.7 -14.0 -14.0 -14.6 0.46", "O 84 (GaZn3) 3.63 2.61 2.33 2.21 2.39 0.59", "O 116 (Ga2Zn2) 3.66 3.64 3.66 3.56 3.75 0.64", "O 127 (GaZn3) 3.70 2.86 3.00 2.82 3.10 0.67", "Zn 59 (4 O) 3.76 16.6 21.5 22.1 22.0 0.12", "O 113 (Zn4) 3.81 1.77 2.12 2.11 2.05 0.35", "O 149 (InGa2) 3.83 5.11 4.81 4.42 5.02 0.38", "O 140 (GaZn2) 3.83 -5.32 -4.89 -4.71 -4.98 0.94", "Ga 21 (4 O) 3.90 11.7 11.5 11.6 12.2 0.51"]}, "run_times": ["r²SCAN ground state, with core levels and field gradients, in VASP, 2 runs (153 to 154 atoms): 313 to 549 s each on 16 vCPUs (AMD EPYC).", "LAK ground state, with core levels and field gradients, in VASP (153 atoms): 487 s on 16 vCPUs (Intel Xeon).", "HSE06 ground state, with core levels and field gradients, in VASP (153 atoms): 3,393 s on 16 vCPUs (AMD EPYC)."]}